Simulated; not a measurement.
{"subject": "GaAs with Pb on 3.12% of the Ga sites (6.9×10²⁰ cm⁻³)", "series": ["Dopants on 3.12% of the Ga sites of GaAs (6.9×10²⁰ cm⁻³)", "Pb on Ga in GaAs"], "host": {"name": "GaAs", "space_group": "F-43m", "conventional_vectors_ang": {"a": [5.668, 0.0, 0.0], "b": [0.0, 5.668, 0.0], "c": [0.0, 0.0, 5.668]}, "about": "Its lattice was relaxed beforehand in our DFT code, with r²SCAN.", "conduction_edge_at": "Γ", "valence_edge_at": "Γ"}, "cell": {"about": "One neutral dopant in a periodic cell with the undoped lattice, so the dopants form an ordered array, all of them substitutional, with no pairs, clusters or compensating defects. It doesn't show whether so much can be dissolved, or how much of it would be active in a real sample. In particular, one neutral dopant can't form a negative DX centre by taking another's electron.", "formula": "Ga31As32Pb", "nearest_dopants_apart_ang": 11.3, "vectors_ang": [[11.336, 0.0, 0.0], [0.0, 11.336, 0.0], [0.0, 0.0, 11.336]]}, "structure": {"method": "r²SCAN in VASP 6.6.1 (our patched build), on a k-mesh of 3×3×3, through Γ, with our own optimiser. PBEsol first relaxed 6 starts with no symmetry in a cell of 64 atoms: the dopant on its site, with its neighbours moved out or in, with a bond broken in either of two ways, and shaken. r²SCAN then relaxed the lowest few there, each with the symmetry that it nearly had, and the best once more with no symmetry and a bond stretched. A form with less symmetry is taken only if it's lower by about 0.03 eV. In r²SCAN, a dopant whose valence differs from the replaced atom's began with a moment, and unless one is given lost it, or was lower without it. A hybrid's own relaxation, which wasn't run, might trap a carrier that this leaves free.", "site": "Ga site, beside 4 As", "point_group": "-43m", "keeps_the_site's_symmetry": true, "dopant's_move_ang": 0.0, "bonds_ang": ["As 2.716", "As 2.716", "As 2.716", "As 2.716"], "the_replaced_atom's_bonds_ang": ["As 2.454", "As 2.454", "As 2.454", "As 2.454"], "atoms_near_the_dopant_ang": ["Pb 0.000 0.000 0.000", "As -1.568 1.568 -1.568", "As -1.568 -1.568 1.568", "As 1.568 1.568 1.568", "As 1.568 -1.568 -1.568", "Ga -0.005 2.879 2.879", "Ga 0.005 2.879 -2.879", "Ga 0.005 -2.879 2.879", "Ga -0.005 -2.879 -2.879", "Ga 2.879 -0.005 2.879", "Ga 2.879 0.005 -2.879", "Ga 2.879 2.879 -0.005", "Ga 2.879 -2.879 0.005", "Ga -2.879 0.005 2.879", "Ga -2.879 -0.005 -2.879", "Ga -2.879 2.879 0.005", "Ga -2.879 -2.879 -0.005"]}, "lattice_strain": {"method": "r²SCAN in VASP 6.6.1 (our patched build): the doped cell's stress, less the undoped cell's and corrected for the plane waves' cutoff and the forces left on its atoms, over the host's stiffness. This is the strain that would free the cell, to first order, averaged over the dopant's orientations. It includes the free carriers' own effect. The bands below are at the undoped lattice, and the gap's further change is the undoped host's under this strain, in r²SCAN.", "known_error": "Against measured lattices, for 17 dopants in Si, Ge, diamond, GaAs, GaSb and two oxides, the median error in the strain over the dopants' density was 0.25 Å³, or 9%, with every sign right, which passed our check. In those oxides, Nb's in SrTiO₃ was 1% too large, and Sn's in In₂O₃ 37% too small. It has no layered host. ", "mean_linear_strain_percent": 0.504, "linear_strain_over_the_dopants'_density_ang3": 7.35, "gap's_further_change_eV": -0.121}, "bands": {"method": "Each method is a self-consistent run in VASP 6.6.1 (our patched build) on the structure above, with a Gaussian smearing of 0.08 eV and no spin–orbit coupling. Our own script unfolds its orbitals by projecting them on the host's Bloch states. A doped cell's band edge is where most of the weight of the host's edge state has gone, so the dopant's own states may lie in the gap beyond it. Where the dopant splits degenerate states, an edge or valley is the mean of those that fold onto one k-point of the cell. Changes are from the same cell with no dopant, and an edge's own shift is against the mean potential at the cores of the host's atoms beyond the dopant's neighbours. A share on an atom is that of the weight within all the atoms' spheres. Carriers count as free where over half of their orbital (or 35%, if that gives a whole number of them) lies on the host's few states nearest the edge, or nearly all on its nearest dozen, and the edge itself holds some. Two filled orbitals that share one such state evenly count as one. The plane waves reach 430 eV, with the PAW files As_GW, Ga_d_GW and Pb_d_GW. Levels are from the doped cell's valence edge, and their ranges are over the k-points that were run. The dopant's own are the states with over a quarter of their weight on it, within the energies that were looked at. For these levels, an edge that isn't well defined is taken as the undoped cell's, aligned by the potential at the cores, or, in a cell with no free carriers or partly filled band, as its lowest empty level, if that is higher.", "known_error": "Which of a dopant's carriers are bound, and its own levels, weren't checked against measurements, and one dopant in a cell can't be a mixture of charge states. Mo on 6.25% of In₂O₃'s In sites has no free electrons here in HSE06, though measured Mo-doped films have 2 to 5×10²⁰ cm⁻³. In our tests on F in ZnO and Al in Si, a cutoff of 620 eV with finer grids moved the meta-GGAs' change of gap, Fermi level and mass by at most 1%. For Al in 54 atoms of Si, a finer k-mesh moved HSE06's by 3%, 1% and under 1%. The array's shape matters. For 147 dopants in two shapes of cell, scaled to one concentration, r²SCAN's change of gap differed by a median of 0.012 eV (28% of it), and for one in ten by over 0.04 eV, or more than its own size. ", "r²SCAN, a meta-GGA": {"k_mesh": "6×6×6, shifted off Γ", "spin": "It was started with a moment, and the array's moments are all parallel. An edge's level is the two spins' mean.", "outcome": "The dopant mixes so strongly with the host's conduction band that its electrons are neither clearly free nor clearly bound, so they are given no number, Fermi level or mass.", "moment_bohr_magnetons": {"in_the_dopant's_sphere": 0.03, "in_its_neighbours'": 0.09}, "conduction_edge": {"note": "It isn't well defined, since the dopant spreads its weight over levels that lie well apart.", "split_in_the_minority_spin_between": [{"shift_eV": -0.218, "weight_percent": 44}, {"shift_eV": 0.059, "weight_percent": 54}]}, "valence_edge": {"shift_eV": -0.005, "weight_kept_percent": 98, "on_the_dopant_percent": 1.2, "minority_spin_over_majority_eV": 0.004}, "next_valleys": [{"band": "conduction", "at": "L", "from_the_edge_when_undoped_eV": 0.409, "change_eV": null}]}, "TASK, a meta-GGA made for band gaps": {"k_mesh": "6×6×6, shifted off Γ", "spin": "It was started with a moment, and the array's moments are all parallel. An edge's level is the two spins' mean.", "outcome": "It gives no free carriers.", "moment_bohr_magnetons": {"cell": 0.85, "in_the_dopant's_sphere": 0.13, "in_its_neighbours'": 0.35}, "conduction_edge": {"note": "It isn't well defined, since the dopant spreads its weight over levels that lie well apart.", "split_in_the_minority_spin_between": [{"shift_eV": -0.396, "weight_percent": 24}, {"shift_eV": 0.021, "weight_percent": 74}]}, "valence_edge": {"shift_eV": 0.009, "weight_kept_percent": 98, "on_the_dopant_percent": 1.3, "minority_spin_over_majority_eV": 0.023}, "gap_between_the_cell's_filled_and_empty_bands_at_the_k_points_run_eV": -0.282, "next_valleys": [{"band": "conduction", "at": "L", "from_the_edge_when_undoped_eV": 0.337, "change_eV": null}], "impurity_bands_in_the_gap": [{"spin": "majority", "mean_eV": 1.31, "range_eV": [0.85, 1.43], "filled_percent": 93, "on_the_dopant_percent": 27, "on_its_neighbours_percent": 48, "can_hold_electrons": 1}], "dopant's_own_levels": [{"shell": "s", "lies": "in the gap", "spin": "majority", "mean_eV": 1.32, "range_eV": [0.98, 1.43], "filled_percent": 93, "on_the_dopant_percent": 27}], "energies_looked_at_eV": [-1.1, 3.2], "notes": ["The cell's own gap is negative, as its filled and empty bands overlap."]}, "LAK, a meta-GGA made for gaps and bonding": {"k_mesh": "6×6×6, shifted off Γ", "spin": "It was started with a moment, and the array's moments are all parallel. An edge's level is the two spins' mean.", "outcome": "The dopant mixes so strongly with the host's conduction band that its electrons are neither clearly free nor clearly bound, so they are given no number, Fermi level or mass.", "moment_bohr_magnetons": {"cell": 0.93, "in_the_dopant's_sphere": 0.13, "in_its_neighbours'": 0.38}, "conduction_edge": {"note": "It isn't well defined, since the dopant spreads its weight over levels that lie well apart.", "split_in_the_minority_spin_between": [{"shift_eV": -0.229, "weight_percent": 31}, {"shift_eV": 0.024, "weight_percent": 67}]}, "valence_edge": {"shift_eV": 0.008, "weight_kept_percent": 98, "on_the_dopant_percent": 1.4, "minority_spin_over_majority_eV": 0.019}, "gap_between_the_cell's_filled_and_empty_bands_at_the_k_points_run_eV": -0.183, "next_valleys": [{"band": "conduction", "at": "L", "from_the_edge_when_undoped_eV": 0.269, "change_eV": null}], "impurity_bands_in_the_gap": [{"spin": "majority", "mean_eV": 1.25, "range_eV": [0.78, 1.36], "filled_percent": 96, "on_the_dopant_percent": 27, "on_its_neighbours_percent": 46, "can_hold_electrons": 1}], "dopant's_own_levels": [{"shell": "s", "lies": "in the gap", "spin": "majority", "mean_eV": 1.25, "range_eV": [0.91, 1.36], "filled_percent": 96, "on_the_dopant_percent": 27}], "energies_looked_at_eV": [-1.1, 2.9], "notes": ["The cell's own gap is negative, as its filled and empty bands overlap."]}, "no_result": {"HSE06": "It wasn't run in this cell."}}, "run_times": ["PBEsol relaxation of a doped cell in VASP, 6 runs (64 atoms): 248 to 477 s each on 8 vCPUs (AMD EPYC, Intel Xeon).", "r²SCAN relaxation of a doped cell in VASP, 3 runs (64 atoms): 1,457 to 8,947 s each on 32 vCPUs (AMD EPYC, Intel Xeon).", "r²SCAN bands of the doped cell in VASP, 2 runs (64 atoms): 2,426 to 2,856 s each on 32 vCPUs (AMD EPYC, Intel Xeon).", "r²SCAN stress of the doped cell in VASP (64 atoms): 4,087 s on 32 vCPUs (Intel Xeon).", "r²SCAN stress of the undoped cell in VASP (64 atoms): 769 s on 32 vCPUs (AMD EPYC).", "r²SCAN bands of the undoped cell in VASP (64 atoms): 1,251 s on 32 vCPUs (AMD EPYC).", "TASK bands of the doped cell in VASP (64 atoms): 3,662 s on 32 vCPUs (AMD EPYC).", "TASK bands of the undoped cell in VASP (64 atoms): 1,100 s on 32 vCPUs (AMD EPYC).", "LAK bands of the doped cell in VASP (64 atoms): 2,004 s on 32 vCPUs (Intel Xeon).", "LAK bands of the undoped cell in VASP (64 atoms): 998 s on 32 vCPUs (AMD EPYC)."]}